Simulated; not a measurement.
{"formula": "PbAmF7", "space_group": "P2_1", "property": "orbital make-up of the electronic states", "method": {"name": "r²SCAN, with Löwdin's projections of the states", "program": "our DFT code", "known_error": "In our tests on 61 crystals, our DFT code and VASP agreed within 0.05 eV on a centre and 1 point on a share nine times in ten, but another choice of orbitals often changes a share by 10 to 60% of itself, and typically moves a centre by 0.1 eV, or by 0.3 for an early metal's d and 0.7 for a metal's p."}, "notes": ["Our DFT code projects the states on free atoms' orbitals, made orthogonal by Löwdin's method, and our own script averages over energy, so counts and shares are approximate.", "A shell's centre is the mean energy of the middle 80% of its filled states, over all its element's atoms, and its marks are the means around their 10% and 90% points. Its count includes its share of the bonds, so a formally empty shell has one too.", "What a shell has below the lowest energy that is counted, as in the 2s bands of N, O and F, is left out, so its count can be short.", "Energies are from the valence-band top, and states are counted down to −12 eV, or −17 for Pb 6s. A shell may have gaps between its marks, so its centre is a mean and needn't be a level. Weight in a distant band can pull a mark far out, and the centre too.", "In reality the 5f states of Am are much changed by spin–orbit coupling and by correlation, which are left out, so their figures are only a rough guide.", "The shares of the highest filled and the lowest empty state are means over any states that are degenerate with them. Those within 0.3 eV can differ, since a flatter band nearby can outweigh that state.", "The rest of the states lies in shells that aren't named, such as most elements' outer s, or in no orbital, as between the atoms. Most metals' empty p shells aren't projected on, so their neighbours' counts and shares take in part of that weight.", "The d shell of Am is wide enough to take in part of the neighbours' states, so its weight in the filled states can be too high.", "These states are calculated without spin–orbit coupling, which would split Pb 6p.", "The remaining notes are on the crystal's structure and ground state.", "Nearly all the compounds of Am from which the hull is built are copies of like elements' compounds, so a missing competing phase is likelier than usual.", "A partly filled 5f shell has several states in r²SCAN, and a calculation can end in one that is up to 0.1 eV per atom above the lowest, with another gap and another ranking of the magnetic orders. In our tests against measurement, r²SCAN bound trivalent americium too weakly, by about 0.8 eV for each Am atom, and tetravalent by 0.4. So it can make americium divalent where it really isn't.", "The ground state's moments on americium are the spins alone, without the orbital moments that spin–orbit coupling brings. In trivalent americium, the usual kind, the orbital moment cancels the spin, so americium may really have no moment.", "r²SCAN puts the filled 5f levels of americium too high and the empty ones too low, so the real gap may be much wider than r²SCAN's, as it was by 1.5 to 2 eV in our tests of three dioxides.", "The ground state's band edges weren't searched for again with spin–orbit coupling, so its gap with that may be too wide. The ground state's two gaps alone don't show whether spin–orbit coupling has inverted the bands.", "With spin–orbit coupling a gap in r²SCAN is usually too narrow, unless the bands are inverted, so it needn't be nearer the real one than the gap without.", "r²SCAN can choose the wrong magnetic order, or give one to a crystal that really has none."], "values": {"filled_shells": {"Pb 6s": {"electrons_per_atom": 0.8, "centre_eV": -9.25, "lower_mark_eV": -9.3, "upper_mark_eV": -6.8}, "Pb 6p": {"electrons_per_atom": 0.6, "centre_eV": -6.15, "lower_mark_eV": -6.6, "upper_mark_eV": -4.7}, "Am 6d": {"electrons_per_atom": 0.9, "centre_eV": -5.22, "lower_mark_eV": -6.4, "upper_mark_eV": -4.3}, "Am 5f": {"electrons_per_atom": 6.1, "centre_eV": -0.46, "lower_mark_eV": -2.3, "upper_mark_eV": -0.1}, "F 2p": {"electrons_per_atom": 5.5, "centre_eV": -4.57, "lower_mark_eV": -6.3, "upper_mark_eV": -3.6}}, "shares_within_0.3_eV_of_the_valence_band_top_percent": {"Am 5f": 93, "F 2p": 4, "Pb 6s": 1, "the rest": 1}, "shares_within_0.3_eV_of_the_conduction_band_bottom_percent": {"Am 5f": 61, "Pb 6s": 16, "F 2p": 16, "Am 6d": 2, "the rest": 5}, "shares_of_the_highest_filled_state_percent": {"Am 5f": 92, "F 2p": 6, "the rest": 2}, "shares_of_the_lowest_empty_state_percent": {"Pb 6s": 44, "F 2p": 33, "Am 5f": 1, "Am 6d": 1, "the rest": 21}}, "structure": {"cell": {"a": 6.263, "b": 5.85, "c": 8.455, "beta": 102.03}, "sites": [["Pb", "2a", 0.1886, 0, 0.2714], ["Am", "2a", 0.344, 0.991, 0.81], ["F", "2a", 0.031, 0.2277, 0.735], ["F", "2a", 0.0842, 0.7052, 0.7349], ["F", "2a", 0.1274, 0.9872, 0.0204], ["F", "2a", 0.2429, 0.9861, 0.5217], ["F", "2a", 0.3711, 0.3031, 0.2893], ["F", "2a", 0.4632, 0.7938, 0.2847], ["F", "2a", 0.476, 0.6855, 0.9712]], "relaxed_in": "r²SCAN", "starting_structure": "a guess, made by putting other elements into another crystal's structure, with its cell estimated from like compounds, by learned potentials and a fit to DFT's volumes"}, "ground_state": {"method": "r²SCAN", "program": "our DFT code", "energy_above_hull_meV_per_atom": 36, "magnetic_order": "antiferromagnetic"}, "run_times": {"this_property": ["Our DFT code, r²SCAN single point with density of states (36 atoms, 60 k-points, 350-point k-mesh for the density of states, spin-polarised): 3.6 min on 16 vCPUs (AMD EPYC)."]}}